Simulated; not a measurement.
{"formula": "Na4Sc3PaSe8", "space_group": "R-3m", "property": "electric field gradients and quadrupole couplings", "method": {"name": "r²SCAN", "program": "dft", "known_error": "These runs use the DFT code's usual PAW data, as the ground state did."}, "notes": ["The gradients are for atoms at rest. Vzz is the tensor's principal value of largest size. A coupling is the size of eQVzz/h, for the isotope's tabulated quadrupole moment Q (Stone, IAEA, INDC(NDS)-0833, 2021). A site's number counts its element's sites in the structure's order.", "Spin–orbit coupling is left out, which can move the gradients at and beside Pa. In our tests it moved some heavy elements' by next to nothing, and Bi's in Bi₂Se₃ by over half.", "The remaining notes are on the crystal's structure and ground state.", "Few compounds of Pa have been made, so a missing competing phase is likelier than usual.", "A partly filled 5f shell has several states in r²SCAN, and a calculation can end in one that is up to 0.1 eV per atom above the lowest, with another gap and another ranking of the magnetic orders.", "r²SCAN can give a metal moments that are too large, or that the real one lacks, and can choose the wrong order."], "caution": "Some of these results are doubtful; see the notes after them.", "values": {"sites": {"Na1": {"Vzz_1e21_V_per_m2": -0.27, "asymmetry": 0.17, "Vzz_axis": "along c", "isotope": "23Na", "quadrupole_coupling_size_MHz": 0.678, "highest_NQR_line_MHz": 0.341}, "Na2": {"Vzz_1e21_V_per_m2": -0.22, "asymmetry": 0.21, "isotope": "23Na", "quadrupole_coupling_size_MHz": 0.563, "highest_NQR_line_MHz": 0.284}, "Sc": {"Vzz_1e21_V_per_m2": -0.48, "asymmetry": 0.89, "isotope": "45Sc", "quadrupole_coupling_size_MHz": 2.53, "highest_NQR_line_MHz": 0.495}, "Pa": {"Vzz_1e21_V_per_m2": null}, "Se1": {"Vzz_1e21_V_per_m2": -0.67, "asymmetry": 0.3}, "Se2": {"Vzz_1e21_V_per_m2": -5.23, "asymmetry": 0.24}}}, "structure": {"cell": {"a": 7.985, "c": 20.776}, "sites": [["Na", "3a", 0, 0, 0], ["Na", "9e", 0.5, 0, 0], ["Sc", "9d", 0.5, 0, 0.5], ["Pa", "3b", 0, 0, 0.5], ["Se", "6c", 0, 0, 0.2394], ["Se", "18h", 0.1609, 0.8391, 0.0908]], "relaxed_in": "r²SCAN", "starting_structure": "a calculated one from the Alexandria database"}, "ground_state": {"method": "r²SCAN", "program": "dft", "energy_above_hull_meV_per_atom": 22, "magnetic_order": "antiferromagnetic"}, "notes_on_the_results": {"notes": ["In 10²¹ V/m², Vzz comes out as +7.22 (asymmetry 0.04) at Pa. That isn't given as a value, since the f shell may be partly filled, and this calculation can't be relied on for which of its orbitals are filled.", "At Sc, Se1 and Se2, a coarser mesh of k-points may change the gradient by up to a quarter, or by 0.04 × 10²¹ V/m² where it is small.", "The gradients are those of the magnetic state, whose order, uneven filling of the orbitals or slight distortion can give a site a gradient or an asymmetry that the structure's symmetry forbids. Where it makes a site's atoms differ, the largest is given. Vzz runs from −0.22 to −0.21 at Na2 and from −0.48 to −0.34 at Sc. An NQR line leaves out the hyperfine field of that order, which would split it.", "Where the asymmetry is near 1, Vzz's sign and axis say little.", "The remaining notes are on the crystal's structure and ground state.", "The ground state's moments on protactinium are the spins alone, without the orbital moments that spin–orbit coupling brings. The real moments on protactinium, and their order, may be quite different, or they may vanish.", "The ground state's Fermi level lies about 0.5 eV above a gap of about 1.7 eV, with 4 electrons between them for every 32 atoms. r²SCAN puts the filled 5f levels of protactinium too high and the empty ones too low, which can close a gap."]}, "run_times": {"this_property": ["r²SCAN single point with electric field gradients (32 atoms, 160 k-points, spin-polarised): 6.7 min on 16 vCPUs (Intel Xeon).", "r²SCAN single point with electric field gradients on a coarser k-mesh as a check (32 atoms, 72 k-points, spin-polarised): 5.9 min on 16 vCPUs (Intel Xeon).", "Together these used 3.4 vCPU-hours."]}}